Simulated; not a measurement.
{"formula": "Sc4Ni2PtZn", "space_group": "R-3m", "property": "relaxed structure and formation energy", "method": {"name": "r²SCAN", "program": "dft", "known_error": "On magnetic metals in our tests, it missed measured formation enthalpies by 0.08 eV per atom and volumes by 2% on average. Its competing phases and elements may have used any of our builds. Put on one zero, their energies agreed within 0.13 meV per atom in nine of ten, but about one magnetic run in fifty ended in another state."}, "notes": ["A learned potential took the relaxation's first steps, and DFT finished it. No distortion of lower symmetry was looked for, except any that an order of spins or orbitals brings, so the crystal may be unstable against one.", "The values with spin–orbit coupling rest on a further run, with no atom moved and the spins started along c. All the others leave it out.", "The hull is built from a list of measured and predicted phases of these elements, in the same method. Most of those were relaxed by a learned potential and then loosely by DFT, which in a few left the potential's cell as it was.", "In our tests the cohesive energies of 22 transition metals missed by 0.4 eV per atom on average, and a compound carries its elements' errors in proportion.", "The states at the Fermi level are averaged over about 0.1 eV.", "A label such as Sc1 counts that element's sites, in the structure's order.", "The formation energy is relative to hcp Sc (ferromagnetic in r²SCAN, unlike the real metal; the moments lower that metal by about 40 meV per Sc atom), ferromagnetic fcc Ni, fcc Pt and hcp Zn.", "Our list of phases has no other structure of this formula, so none was compared."], "caution": "Some of these results are doubtful; see the notes after them.", "values": {"formation_energy_eV_per_atom": -0.665, "energy_above_hull_meV_per_atom": 36, "cohesive_energy_eV_per_atom": 4.74, "band_gap_eV": 0.0, "states_at_fermi_level_per_eV_per_atom": 0.59, "unenhanced_sommerfeld_coefficient_mJ_per_K2_per_mol_of_atoms": 1.39, "density_g_per_cm3": 6.88, "volume_Å3_per_atom": 16.84, "magnetic_order": "antiferromagnetic", "kind_of_order_is_decided_in_this_method": true, "net_moment_μB_per_formula_unit": 0.0, "formation_energy_with_spin_orbit_eV_per_atom": -0.662, "band_gap_with_spin_orbit_eV": 0.0, "states_at_fermi_level_with_spin_orbit_per_eV_per_atom": 0.58, "dimensions_of_bonding": 3, "is_polar": false, "nearest_neighbours_Å": {"Sc–Ni": 2.77, "Sc–Pt": 2.78, "Sc–Zn": 2.8}, "neighbours": {"Sc1": "4 Ni at 2.77 Å, 1 Pt at 2.78 Å, 3 Zn at 2.80 Å and 6 Sc (3 at 3.23 and 3 at 3.25 Å)", "Sc2": "3 Pt at 2.79 Å, 4 Ni (3 at 2.82 and 1 at 2.84 Å), 1 Zn at 2.82 Å and 6 Sc (3 at 3.21 and 3 at 3.23 Å)", "Ni": "8 Sc (4 at 2.77, 3 at 2.82 and 1 at 2.84 Å), 3 Zn at 3.20 Å and 3 Pt at 3.26 Å", "Pt": "8 Sc (2 at 2.78 and 6 at 2.79 Å) and 6 Ni at 3.26 Å", "Zn": "8 Sc (6 at 2.80 and 2 at 2.82 Å) and 6 Ni at 3.20 Å"}, "lowest_mixture_of_other_formulas": [{"formula": "Sc2Ni2Zn", "space_group": "Immm", "share_of_atoms": 0.625, "formation_energy_eV_per_atom": -0.493, "structure_is_from": "OQMD"}, {"formula": "Sc2Pt", "space_group": "Pnma", "share_of_atoms": 0.375, "formation_energy_eV_per_atom": -1.047, "structure_is_from": "the Materials Project"}], "energy_above_that_mixture_meV_per_atom": 36}, "structure": {"cell": {"a": 4.561, "c": 22.434}, "sites": [["Sc", "6c", 0, 0, 0.1241], ["Sc", "6c", 0, 0, 0.3743], ["Ni", "6c", 0, 0, 0.2477], ["Pt", "3a", 0, 0, 0], ["Zn", "3b", 0, 0, 0.5]], "relaxed_in": "r²SCAN", "before_relaxation": {"source": "a calculated one from the Alexandria database", "space_group": "R-3m", "cell": {"a": 4.589, "c": 22.633}, "sites": [["Sc", "6c", 0, 0, 0.1238], ["Sc", "6c", 0, 0, 0.3741], ["Ni", "6c", 0, 0, 0.2472], ["Pt", "3a", 0, 0, 0], ["Zn", "3b", 0, 0, 0.5]]}}, "notes_on_the_results": {"notes": ["DFT often gives a metal weak moments that the real one lacks, so this one's may not be real."]}, "run_times": {"relaxation_and_ground_state": ["The learned potential PET-OMat, first guess at the structure, which DFT may not use (8 atoms): 11 s on 4 vCPUs (AMD EPYC).", "r²SCAN single point, 16 runs: from 8 s (8 atoms, 256 k-points, light settings) to 44 s (8 atoms, 256 k-points, spin-polarised, light settings) on 4 vCPUs (AMD EPYC), summing to 4.7 min.", "r²SCAN single point, 2 runs (spin-polarised): 21 s (8 atoms, 864 k-points) and 27 s (16 atoms, 128 k-points, light settings) on 16 vCPUs (AMD EPYC).", "r²SCAN relaxation, 4 runs (8 atoms, 256 k-points, spin-polarised): from 7 s (2 steps) to 13 s (4 steps) on 16 vCPUs (AMD EPYC), summing to 43 s.", "r²SCAN single point with band energies (8 atoms, 864 k-points, bands at 180 k-points, spin-polarised): 35 s on 16 vCPUs (AMD EPYC).", "r²SCAN single point with density of states (8 atoms, 196 k-points, 1,568-point k-mesh for the density of states, spin-polarised): 22 s on 16 vCPUs (AMD EPYC).", "r²SCAN+SOC single point with density of states (8 atoms, 196 k-points, 1,568-point k-mesh for the density of states): 55 s on 16 vCPUs (AMD EPYC).", "Together these used 74 vCPU-minutes."]}}